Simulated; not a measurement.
{"formula": "NiPd3Sn2", "space_group": "Ibam", "property": "Mössbauer parameters", "of": {"nucleus": "119Sn"}, "method": {"name": "r²SCAN", "program": "dft", "known_error": "In our tests its isomer shifts missed 27 measured ones by 0.12 mm/s on average, and its splittings were typically a quarter off, and too large for tin(II)."}, "notes": ["The parameters are for atoms at rest. Velocities are for the γ ray of 23.87 keV. The splitting has the sign of eQVzz, for the excited level's tabulated quadrupole moment Q of −132 mb (Stone, IAEA, INDC(NDS)-0833, 2021).", "The isomer shift is against CaSnO₃ or SnO₂, from the density at the nucleus by a straight line that is fitted to the measured shifts of 27 sites. How well it ranks similar crystals hasn't been tested.", "Spin–orbit coupling is left out, which can move the gradients at and beside Sn. In our tests it moved some heavy elements' by next to nothing, and Bi's in Bi₂Se₃ by over half."], "values": {"sites": {"Sn": {"isomer_shift_mm_per_s": 1.69, "quadrupole_splitting_mm_per_s": 0.63, "Vzz_1e21_V_per_m2": -7.56, "asymmetry": 0.11, "Vzz_axis": "at 37° to its shortest bond (to Ni)"}}}, "structure": {"cell": {"a": 5.465, "b": 13.416, "c": 5.488}, "sites": [["Ni", "4a", 0, 0, 0.25], ["Pd", "4b", 0.5, 0, 0.25], ["Pd", "8j", 0.24, 0.3275, 0], ["Sn", "8j", 0.2303, 0.1313, 0]], "relaxed_in": "r²SCAN", "starting_structure": "a calculated one from the Alexandria database"}, "ground_state": {"method": "r²SCAN", "program": "dft", "energy_above_hull_meV_per_atom": 61, "magnetic_order": "none"}, "notes_on_the_results": {"notes": ["By Löwdin's projections, Sn's valence shell holds 1.43 s and 2.75 p electrons, of which the p orbital along the axis of Vzz holds 0.98 electrons, and the two across it 0.89 each on average. These counts move charge from anions to cations, so they compare only between sites with like neighbours, and to about 0.03 electron. In our tests an imbalance of under 0.2 electron followed the gradient poorly. In a few test crystals an s electron was worth about +3.6 mm/s of shift, and a p electron −0.4."]}, "run_times": {"this_property": ["r²SCAN single point with electric field gradients, 2 runs (12 atoms): 20 s (480 k-points) and 40 s (960 k-points) on 16 vCPUs (Intel Xeon).", "r²SCAN single point (12 atoms, 480 k-points): 24 s on 16 vCPUs (Intel Xeon).", "Together these used 22 vCPU-minutes."]}}